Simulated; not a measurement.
{"formula": "Rb2Na3ReO6", "space_group": "C2/m", "property": "point defect", "of": {"defect": "interstitial Na"}, "method": {"name": "HSE06 supercell at one k-point, with the atoms held where r²SCAN left them after a search in PBEsol, and corrected for its size", "program": "VASP 6.6.1, with our DFT code for the band gap and the permittivities, and pydefect 0.10.1 for the correction"}, "notes": ["Charges from +1 to −1 were calculated, in a supercell of 48 atoms whose images lie 9.6 Å apart. There, at one mean-value k-point, away from Γ, VASP relaxed seven defect structures with PBEsol, and then, with r²SCAN, the best at each charge that the defect held. A relaxation stops, often at its first step in the second functional, once it is predicted to gain under 4 meV more in the first or 8 meV in the second, and that gain is counted. One that runs out of steps may have up to 50 meV left. The size correction (after Kumagai and Oba) uses a static permittivity of 10.0 to 17.6 by axis.", "Only its likeliest places were calculated, so a lower one may have been missed. Only the nearest neighbours are listed, so longer bonds may be left out.", "The remaining notes are on the crystal's structure and ground state.", "The gap in r²SCAN is typically 20 to 30% too narrow, by our tests."], "caution": "Some of these results are doubtful; see the notes after them.", "values": {"host_band_gap_eV": 3.54, "stable_charges": [1, 0], "further_charges_may_be_stable": true, "transition_levels": [{"charges": "+1/0", "above_valence_band_eV": 2.9, "below_conduction_band_eV": 0.64}]}, "structure": {"cell": {"a": 5.78, "b": 10.392, "c": 6.466, "beta": 115.15}, "sites": [["Rb", "4g", 0, 0.3251, 0], ["Na", "2a", 0, 0, 0], ["Na", "4h", 0, 0.1659, 0.5], ["Re", "2d", 0, 0.5, 0.5], ["O", "4i", 0.3033, 0, 0.6673], ["O", "8j", 0.2179, 0.371, 0.6952]], "relaxed_in": "r²SCAN", "starting_structure": "a calculated one from the Open Quantum Materials Database"}, "ground_state": {"method": "r²SCAN", "program": "our DFT code", "energy_above_hull_meV_per_atom": 43, "magnetic_order": "none"}, "notes_on_the_results": {"notes": ["VASP then ran HSE06 on two of the defect's structures and on the perfect cell, with the atoms held. Those are the states that were stable in r²SCAN or might become so, and the hybrid hasn't tested any other charge. The valence-band top is the perfect cell's highest level, moved by r²SCAN's step from its k-point to the true top, and the gap of 3.5 eV is HSE06's by our DFT code. These values leave out spin–orbit coupling, which narrows the ground state's gap by 0.05 eV.", "As the Fermi level rises through the gap, the defect's charge goes from +1 to 0. (+1/0) lies 2.90 eV above the valence-band top and 0.64 eV below the conduction-band bottom. No negative state was found to be stable in the gap (but no starting structure put a second electron into the first one's distortion).", "Counting from the valence-band top, the study from r²SCAN's energies, in the same gap, has (+1/0) at 2.47 eV. That study's energy at a charge of 0 isn't plain r²SCAN's, whose self-interaction tends to spread a carrier. The trapped electron's energy is taken from its orbital, as calculated in the same structure without that carrier.", "At a charge of +1, it has 4 O at 2.10 to 2.47 Å, and one Na atom has moved 1.2 Å away from it. At a charge of 0, with one unpaired electron and 76% of the atoms' spin on one Re, it has 4 O at 2.11 to 2.47 Å and 1 Na at 2.54 Å, and one Na atom has moved 1.1 Å away from it.", "With self-interaction taken out, the study in r²SCAN traps an electron 1.07 eV from the conduction-band bottom, at a charge of 0. Methods can differ by half an eV or more on such a carrier, even on one structure.", "HSE06 often makes so wide a gap too narrow, by a few tenths of an eV or, in the widest, by over 2 eV, so levels may lie further from one edge or both than is given, and one just inside the true gap may be missed."], "on_the_method": {"known_error": "This sort of defect wasn't checked systematically, but donors' levels deeper than 0.1 eV were 0.3 eV from measured ones on average, and anion vacancies' 0.5 eV."}}, "run_times": {"this_property": ["Our DFT code, r²SCAN single point (12 atoms, 4×4×4 k-mesh): 11 s on 4 vCPUs (Intel Xeon).", "Our DFT code, HSE06 single point (12 atoms, 4×4×4 k-mesh): 22 s on 16 vCPUs (AMD EPYC).", "Our DFT code, r²SCAN single point with band energies (12 atoms, 5×5×5 k-mesh, bands at 4 k-points): 13 s on 4 vCPUs (Intel Xeon).", "Our DFT code, r²SCAN DFPT Γ-point phonons, permittivity and Born charges with their ground state (12 atoms, 100 k-points, further k-points of its own for the field's response): 41 s on 16 vCPUs (Intel Xeon).", "pydefect, finite-size charge corrections, 11 runs: 2 to 3 s each on 4 vCPUs, summing to 26 s.", "Its runs, timed or not, include those on the perfect crystal, and the semilocal search for the defect's structures."]}}